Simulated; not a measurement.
{"property": "capture of carriers at a defect's level", "host": "α-Al₂O₃", "formula": "Al2O3", "space_group": "R-3c", "defect": "Ga on a site of Al next to La on a site of Al", "symbol": "Ga_Al–La_Al", "level": "(0/-1)", "series": ["Capture at the levels of Ga_Al–La_Al in α-Al₂O₃", "Capture at the (0/-1) level of Ga_Al in α-Al₂O₃, alone and with a neighbouring defect", "Capture at the (0/-1) level of La_Al in α-Al₂O₃, alone and with a neighbouring defect"], "method": "Every value is calculated by DFT, and not measured, in our plane-wave PAW DFT code. Each is under its method's name: the screened hybrid HSE06; DD-r²SCAN, which is r²SCAN with a share of 1/ε∞ = 0.322 of unscreened exact exchange; the middle-range hybrid HISS; or plain r²SCAN, whose gap is too narrow. The cell has 190 sites, on r²SCAN's lattice, with one mean-value k-point and smooth cutoffs centred on 510 eV (HSE06 and HISS) and 540 eV (DD-r²SCAN and r²SCAN). Each charge's start came from a search of many sites, shapes and spins in r²SCAN and HSE06, on an earlier build. HSE06 relaxed those starts. To find two states that a downhill path joins, one charge's structure is then given the other charge and relaxed. Each method relaxed both states at those spins, and followed each along the line through the minima, with closed shells kept unpolarised. Lower electronic states were searched for at both minima's structures, and not at the other points. The points take a looser SCF tolerance than the default, which moved a test's energy by under 0.2 meV. Where the carrier leaves its orbital on the defect, the difference of the two curves is extended as a straight line. Levels have Kumagai and Oba's correction (Phys. Rev. B 89, 195205), and count from that method's own band edges. The ions beyond the cell are added, as a second vibration that a point charge displaces, to the relaxation energies, Huang–Rhys factors, light, barriers and cross-sections. Cross-sections follow Alkauskas, Yan and Van de Walle (Phys. Rev. B 90, 075202), on each method's anharmonic curves. All take HSE06's electron–phonon coupling with the bands within 26 meV of the edge, uncorrected for the cell's charge, and a point charge's Sommerfeld factor at HSE06's harmonic mean mass. That analysis is by our own code. There is no spin–orbit coupling, dispersion term, vibrational entropy or narrowing of the gap by vibrations.", "lab_check": {"result": "This kind missed most of the marks that were set before it was compared with measurements. Only its levels passed. The figures are HSE06's, mostly for Si, Ge and GaN, and no gate oxide or silicon nitride was checked.", "levels": "Passed in HSE06 and DD-r²SCAN, and missed in the other two. 55 of 57 were found, and missed by 0.13 eV on average (10% of the gap), and by up to 0.67. DD-r²SCAN's missed by 0.13, HISS's by 0.18 and r²SCAN's by 0.28. Differences within a host missed by 0.14 eV, which is 90% of their mean size, though those over 0.2 eV had the right sign in 93% of pairs. The only three in oxides (Ga₂O₃ and ZnO) were all about 0.4 eV too shallow (34 to 71% of their depth). HSE06's gaps of GaN and AlN are 8% too narrow, and the other hybrids' 5 to 16% too wide. Oxides' gaps may be further off.", "relaxation_energies": "Missed. 20 were too large by 0.17 eV on average (53% of the measured mean), as an offset and not a factor, and the other hybrids' were larger still. In GaN about 0.07 eV of that comes from how the measured ones are defined. Changes within a host were good to 28%, and those over 0.1 eV had the right sign in 96% of pairs. Ten phonon energies were 37% too low, largely as they leave out the ions beyond the cell.", "light": "Missed. All 16 energies were too low, by 0.45 eV on average (17%; DD-r²SCAN's missed by 12% and HISS's by 11%) and by up to 1.3 in ZnO, though changes over 0.2 eV within a host all had the right sign. Ten widths in GaN were within 11% on average, but their order was unreliable.", "cross_sections": "Missed badly. 30 of 44 got a value. The 16 that release under three times their relaxation energy were off by a median factor of 10, and by up to 10⁵. The other 14 were off by a median factor of about 6,000, and by up to 10¹⁰ or more, nearly all too low, as were all 7 at attractive centres.", "barriers": "Missed. The cross-sections' own had a value for only 11, which missed by 0.02 eV on average, or as much as their size. Of the 16 classical barriers on the curves, 8 were under 0.1 eV, and the rest were 0.12 to 2.3 eV. So a high barrier or a small cross-section here doesn't show that the real capture is slow."}, "known_error": "A random sample, of 69 levels of 25 defects, was repeated in HSE06 in a cell about twice as large, at one k-point. In gaps over 2 eV the levels moved by 0.3% of the gap on average, the relaxation energies by 1.5% of their mean and the barriers by 5% of theirs. In narrower gaps those were 1.3%, 7% and 27%, the last mostly in a few cases. Cross-sections typically moved under twofold, but at worst by over 10⁵ (in Ge). By the later, fuller set of those repeats, about one in nine distances between the minima, and one in seven Huang–Rhys factors, moved by 10% or more. Searching 26 crossings in all coordinates changed their barriers by about 20% of their mean, and lowered 5 by over 0.1 eV. In a small cell, VASP's HSE06 repeated 172 sums of the two relaxation energies to 0.3% of their mean in the wider gaps, and to 0.5% in the narrower. In one more it ended in another electronic state, and was 55% higher. A barrier that rests on an extended curve is rough. Searching 61 defects again, with three times the random moves, found a lower state at 7 of their 183 stable charges (4%).", "definitions": "Q is the mass-weighted distance along the straight line from the higher charge's minimum (x = 0) to the lower's (x = 1). A charge's relaxation energy is its energy at the other's structure above its own minimum. Its phonon energy is from the cell's curvature along Q about that minimum, and its Huang–Rhys factor counts the phonons in its relaxation. A barrier on the curves is the least classical energy at which the two states meet, with the carrier at its band's edge. Tunnelling or a crossing off the line can make a real activation energy far lower, and a repulsive centre's field adds to it. Marcus's is (released − λ)²/4λ, for the mean relaxation energy λ, where the two are within twofold. A capture is inverted if it releases more than the final charge's relaxation energy. Light's energies are vertical ones, between the level and that band's edge. They're given where they lie in the gap and both charges keep the carrier on the defect, and don't show that it glows. A width is at half height, for a Gaussian. It takes one vibration along the line for all those in the cell, and so is narrower than they would give wherever soft and stiff ones both take part. A cross-section is for direct capture by many phonons alone, into one final structure, and is the coefficient over √(3kT/m), with the density-of-states mass. It leaves out capture through excited or hydrogen-like states, other vibrations, Auger capture and light, so a real one can be far larger. The carrier is taken to be in its band, though many oxides trap holes by themselves. A host's atom between the sites, with an empty site beside it, has sometimes just swung aside by about 1 Å, with its bonds whole. A small v is a vacancy.", "notes_with_values_in_HSE06_unless_they_name_another_method": ["Some of these results are doubtful; see the notes after them."], "band_gap_eV": {"HSE06": 8.11, "DD-r²SCAN": 10.15, "HISS": 9.45, "r²SCAN": 7.15}, "level_above_valence_band_eV": {"HSE06": 7.59, "DD-r²SCAN": 8.85, "HISS": 8.44, "r²SCAN": 6.75}, "distance_between_the_minima_u½Å": {"HSE06": 2.38, "DD-r²SCAN": 2.42, "HISS": 2.42, "r²SCAN": 2.36}, "longest_move_of_an_atom_Å": {"HSE06": 0.24, "DD-r²SCAN": 0.27, "HISS": 0.26, "r²SCAN": 0.24}, "part_of_each_relaxation_energy_from_ions_beyond_the_cell_eV": 0.39, "states": [{"charge": 0, "net_spin_μB": 0, "structure_in_HSE06": "One Ga lies on a 6-fold site of Al, with 6 O at 1.86 to 2.09 Å. One La lies 0.55 Å from a 6-fold site of Al, with 9 O at 2.14 to 2.86 Å. Those two atoms are 3.28 Å apart.", "relaxation_energy_eV": {"HSE06": 2.04, "DD-r²SCAN": 2.23, "HISS": 2.25, "r²SCAN": 1.98}, "phonon_energy_meV": {"HSE06": 52, "DD-r²SCAN": 54, "HISS": 54, "r²SCAN": 51}, "Huang_Rhys_factor": {"HSE06": 35.0, "DD-r²SCAN": 38.0, "HISS": 38.0, "r²SCAN": 34.0}}, {"charge": -1, "net_spin_μB": 1, "structure_in_HSE06": "One Ga lies on a 6-fold site of Al, with 6 O at 1.98 to 2.28 Å. One La lies 0.58 Å from a 6-fold site of Al, with 10 O at 2.13 to 3.04 Å. Those two atoms are 3.31 Å apart.", "relaxation_is_a_rough_one_from_an_extended_curve_in": "HSE06, DD-r²SCAN, HISS and r²SCAN", "relaxation_energy_eV": {"HSE06": 1.76, "DD-r²SCAN": 1.88, "HISS": 1.93, "r²SCAN": 1.6}, "phonon_energy_meV": {"HSE06": 47, "DD-r²SCAN": 50, "HISS": 50, "r²SCAN": 46}, "Huang_Rhys_factor": {"HSE06": 33.0, "DD-r²SCAN": 33.0, "HISS": 34.0, "r²SCAN": 30.0}}], "electron_capture": {"reaction": "Ga_Al–La_Al(0) + e⁻ → Ga_Al–La_Al(-1)", "centre": "neutral", "energy_released_eV": {"HSE06": 0.52, "DD-r²SCAN": 1.3, "HISS": 1.0, "r²SCAN": 0.4}, "barrier_rests_on_an_extended_curve_in": "HSE06, DD-r²SCAN, HISS and r²SCAN", "barrier_on_the_curves_eV": {"DD-r²SCAN": 0.06}, "Marcus's_barrier_eV": {"HSE06": 0.25, "DD-r²SCAN": 0.07, "HISS": 0.14, "r²SCAN": 0.27}, "absorbed_light_that_frees_the_carrier_eV": {"HSE06": 2.56, "DD-r²SCAN": 3.54, "HISS": 3.25, "r²SCAN": 2.38}, "direct_multiphonon_cross_section_at_300_K_cm²": {"HSE06": 1.1e-16, "DD-r²SCAN": 7.3e-14, "HISS": 4.4e-15, "r²SCAN": 7.2e-17}, "its_range_among_the_hybrids_in_decades": 2.8, "in_HSE06": {"coupling_eV_per_u½Å": 0.27, "coupling_taken_at": "Ga_Al–La_Al(-1)", "Sommerfeld_factor_at_300_K": 1.0, "coefficient_at_300_K_cm³_per_s": 2.1e-09, "cross_section_cm²": {"150 K": 1.3e-17, "450 K": 5.4e-16}, "its_activation_energy_near_300_K_eV": 0.1}}, "hole_capture": {"reaction": "Ga_Al–La_Al(-1) + h⁺ → Ga_Al–La_Al(0)", "centre": "attractive", "energy_released_eV": {"HSE06": 7.59, "DD-r²SCAN": 8.85, "HISS": 8.44, "r²SCAN": 6.75}, "barrier_on_the_curves_eV": {"HSE06": "over 2.5", "DD-r²SCAN": "over 2.5", "HISS": "over 2.5", "r²SCAN": "over 2.5"}, "Marcus's_barrier_eV": {"HSE06": "over 2.5", "DD-r²SCAN": "over 2.5", "HISS": "over 2.5", "r²SCAN": "over 2.5"}, "emitted_light_eV": {"HSE06": 5.56, "DD-r²SCAN": 6.61, "HISS": 6.19, "r²SCAN": 4.77}, "its_width_at_0_K_eV": {"HSE06": 0.81, "DD-r²SCAN": 0.84, "HISS": 0.85, "r²SCAN": 0.8}, "doubts_on_the_cross_section": "In HSE06 the capture releases over three times its relaxation energy, where one vibration gives far too little, and other routes usually take over. An attractive centre often captures much faster through its hydrogen-like states.", "direct_multiphonon_cross_section_at_300_K_cm²": {"HSE06": "under 1e-24", "DD-r²SCAN": "under 1e-24", "HISS": "under 1e-24", "r²SCAN": "under 1e-24"}, "in_HSE06": {"coupling_eV_per_u½Å": 0.027, "coupling_taken_at": "Ga_Al–La_Al(-1)", "Sommerfeld_factor_at_300_K": 15.0}}, "agreement_between_methods": {"the_level_lies": {"in the gap's upper half": "HSE06, DD-r²SCAN, HISS and r²SCAN"}, "the_lower_barrier_on_the_curves_is": {"the electron's": "HSE06, DD-r²SCAN, HISS and r²SCAN"}, "the_electron's_capture_is": {"not inverted": "HSE06, DD-r²SCAN, HISS and r²SCAN"}, "the_hole's_capture_is": {"inverted": "HSE06, DD-r²SCAN, HISS and r²SCAN"}, "range_of_λ_among_the_hybrids_as_percent_of_its_mean": 9}, "atoms_in_HSE06": {"orbital_that_takes_the_carrier": "By Löwdin's projections at x = 0.5 and one k-point, which can make like atoms differ, it has 42% on Ga1 (mostly s), 8% on O4 (mostly p), 8% on O1 (mostly p) and 7% on O2 (mostly p), and 6% on the half of the atoms that is furthest from the defect.", "bonds_and_near_distances_that_change_most_Å_from_0_to_-1": ["O5–Ga1 2.082 → 2.278", "O3–Ga1 1.942 → 2.122", "O4–Ga1 1.947 → 2.125", "O6–Ga1 2.095 → 2.264", "O4–Al1 2.056 → 1.937", "O1–Ga1 1.859 → 1.975"], "columns": "atom | place at x = 0, in Å from the defect's middle | move to x = 1, in Å | moments at x = 0 and 1, in μB | Bader charges likewise", "nearest_atoms": ["Ga1 | 1.21 -0.73 0.84 | -0.02 -0.01 0.17 | 0.00 0.40 | 2.03 1.45", "La1 | -1.21 0.73 -0.84 | 0.04 -0.02 0.03 | 0.00 0.01 | 2.10 2.09", "O1 | 2.89 -0.77 1.64 | 0.18 -0.02 -0.01 | 0.00 0.11 | -1.60 -1.65", "O2 | 0.21 -2.11 1.69 | -0.10 -0.16 -0.01 | 0.00 0.10 | -1.62 -1.66", "O3 | -0.09 -1.08 -0.56 | -0.03 -0.05 -0.05 | 0.00 0.04 | -1.54 -1.56", "O4 | 0.37 0.88 1.54 | -0.10 0.22 0.01 | 0.00 0.12 | -1.61 -1.66", "O5 | 1.87 0.65 -0.58 | 0.00 0.05 -0.05 | 0.00 0.04 | -1.65 -1.68", "O6 | 2.05 -1.98 -0.61 | 0.02 -0.01 -0.04 | 0.00 0.02 | -1.66 -1.68", "O7 | -0.25 2.62 -0.53 | -0.01 0.02 -0.01 | 0.00 0.00 | -1.63 -1.64", "O8 | -3.33 0.63 -0.53 | 0.02 0.00 0.00 | 0.00 0.00 | -1.63 -1.64", "Al1 | 1.16 2.14 2.96 | -0.03 0.02 -0.03 | 0.00 0.01 | 2.59 2.59"]}, "curves_in_HSE06": {"columns": "x | Q in u½Å | the cell's energy in eV above its own minimum, of Ga_Al–La_Al(0) | of Ga_Al–La_Al(-1). Brackets mark a point that the curve leaves out, as one charge's electrons are changing their state there or before it, and a dash one that wasn't obtained.", "points": ["-1.13 | -2.70 | 2.612 | (3.548)", "-0.84 | -2.01 | 1.411 | (2.360)", "-0.56 | -1.34 | 0.611 | (1.563)", "-0.28 | -0.67 | 0.150 | (1.086)", "0.00 | 0.00 | 0.000 | (0.846)", "0.25 | 0.60 | 0.111 | (0.648)", "0.50 | 1.19 | 0.434 | 0.342", "0.75 | 1.79 | 0.950 | 0.091", "1.00 | 2.38 | 1.642 | 0.000", "1.31 | 3.13 | 2.728 | 0.146", "1.63 | 3.89 | 4.069 | 0.595", "1.98 | 4.71 | 5.715 | 1.389", "2.35 | 5.60 | 7.703 | 2.583"]}, "host_crystal": {"primitive_cell_Å": ["-4.7596 0.0000 0.0000", "2.3798 -4.1219 0.0000", "-2.3798 1.3740 4.3321"], "supercell_matrix": [[-2, -3, -1], [0, 2, -1], [3, 0, -1]], "nearest_image_Å": 12.7, "means_over_directions_in_r²SCAN": {"optical_permittivity": 3.1, "static_permittivity": 10.1, "mean_longitudinal_optical_phonon_meV": 108}, "masses_of_one_band_and_valley_in_HSE06": {"electron": {"density_of_states": 0.38, "harmonic_mean": 0.38}, "hole": {"density_of_states": 2.1, "harmonic_mean": 0.9}}}, "notes_on_the_results": {"notes_with_values_in_HSE06_unless_they_name_another_method": ["Ga_Al–La_Al(-1) is never the lowest charge (a negative U), by at least 0.32 eV: 0 and -2 are equal at 7.29 eV from the valence band's edge."]}, "run_times": ["HSE06 relaxation and search for lower electronic states in our DFT code, 3 runs (190 atoms): 20 to 28 s each on one H100.", "HSE06 in our DFT code: both charges' relaxations, the points of both curves, and the searches for lower electronic states (190 atoms): 142 s on one H100.", "HSE06 relaxation of the perfect supercell, and band edges in the primitive cell, in our DFT code (190 atoms): 22 s on one H200.", "HSE06 electron–phonon couplings with the band edges in our DFT code (190 atoms): 78 s on one H100.", "DD-r²SCAN in our DFT code: both charges' relaxations, the points of both curves, and the searches for lower electronic states (190 atoms): 237 s on one H100.", "DD-r²SCAN relaxation of the perfect supercell, and band edges in the primitive cell, in our DFT code (190 atoms): 14 s on one H200.", "HISS in our DFT code: both charges' relaxations, the points of both curves, and the searches for lower electronic states (190 atoms): 194 s on one H100.", "HISS relaxation of the perfect supercell, and band edges in the primitive cell, in our DFT code (190 atoms): 28 s on one H200.", "r²SCAN in our DFT code: both charges' relaxations, the points of both curves, and the searches for lower electronic states (190 atoms): 772 s on 32 vCPUs (AMD EPYC 9755).", "r²SCAN relaxation of the perfect supercell, and band edges in the primitive cell, in our DFT code (190 atoms): 12 s on 32 vCPUs (AMD EPYC)."]}